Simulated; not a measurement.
{"formula": "Zn4V2O9", "space_group": "P2_1", "property": "point defect", "of": {"defect": "Mo on V's site", "site": ["V", "2a", 0.0425, 0.7037, 0.5565]}, "method": {"name": "r²SCAN supercell at one k-point, searched from several starting structures in PBEsol, relaxed in VASP, given its energies by single points in our DFT code, corrected for its size, and set against HSE06's band edges", "program": "VASP 6.6.1 for the supercells' structures, with our DFT code for their energies, our DFT code for the band edges and the permittivity, and pydefect 0.10.1 for the correction", "known_error": "Twenty donors' levels were 0.15 eV from measured ones on average, but the seven deeper than 0.1 eV were 0.4 off and the worst 1.4; formation energies were 0.5 eV off for Schottky and Frenkel pairs, nearly all in halides, and a like calculation of neutral oxygen vacancies was 0.8 eV off. All those tests but the oxygen vacancies' had VASP's energies for the supercells, and not our DFT code's. The cells weren't relaxed again in our DFT code, which would usually change the energies only slightly. A capture's relaxation and emission peak are more sensitive to that."}, "notes": ["Only the nearest neighbours are listed, so longer bonds may be left out. In such a compound of V, HSE06's gap may be too wide as well as too narrow, and the levels' depths err with it. The edges' error also passes into the formation energies of charged states, and of those with a shallow or localised carrier.", "The remaining notes are on the crystal's structure and ground state.", "In our tests on thirteen oxides of pentavalent V, the gap in r²SCAN was from 13% narrower than the measured one to 30% wider, and more often wider."], "caution": "Some of these results are doubtful; see the notes after them.", "values": {"host_band_gap_eV": 3.99, "stable_charges": [1, 0], "further_charges_may_be_stable": true, "transition_levels": [{"charges": "+1/0", "above_valence_band_eV": 3.06, "below_conduction_band_eV": 0.94, "kind": "electron localised at the defect"}], "formation_energy_with_fermi_level_at_valence_band_top_eV": {"+1": -2.38, "0": 0.68}, "formation_energy_with_fermi_level_in_mid_gap_eV": -0.38, "growth_for_these_energies": {"favours_the_defect": "most", "chemical_potentials_from_elements_at_0_K_eV": {"Mo": -2.15, "V": -3.67}, "in_equilibrium_with": ["the phases into which the crystal would decompose, in its place", "solid ZnO from the Materials Project", "solid ZnMoO₄ from the Materials Project", "solid Zn₂Mo₃O₈ from OQMD"]}, "unpaired_electrons": {"+1": 0, "0": 1}, "capture_of_a_carrier": {"charge_before": 0, "captures": "hole", "zero_phonon_line_eV": 3.06, "relaxation_energy_eV": 0.76, "mean_phonon_energy_meV": 86, "huang_rhys_factor": 8.9, "classical_barrier_to_nonradiative_capture_eV": 1.73, "emission_peak_if_radiative_eV": 2.3, "emission_width_at_300_K_eV": 0.62}}, "structure": {"cell": {"a": 9.668, "b": 8.135, "c": 10.326, "beta": 117.27}, "sites": [["Zn", "2a", 0.0635, 0, 0.2366], ["Zn", "2a", 0.0664, 0.3882, 0.2273], ["Zn", "2a", 0.1936, 0.7517, 0.0823], ["Zn", "2a", 0.2518, 0.0068, 0.7402], ["Zn", "2a", 0.2607, 0.3816, 0.7376], ["Zn", "2a", 0.285, 0.7031, 0.3885], ["Zn", "2a", 0.3976, 0.4536, 0.2069], ["Zn", "2a", 0.4403, 0.0301, 0.2824], ["V", "2a", 0.0425, 0.7037, 0.5565], ["V", "2a", 0.144, 0.1748, 0.0035], ["V", "2a", 0.3598, 0.1894, 0.5202], ["V", "2a", 0.4678, 0.6776, 0.9696], ["O", "2a", 0.0115, 0.1824, 0.0794], ["O", "2a", 0.0581, 0.878, 0.6616], ["O", "2a", 0.0796, 0.5307, 0.6683], ["O", "2a", 0.0716, 0.3144, 0.8707], ["O", "2a", 0.131, 0.1964, 0.6013], ["O", "2a", 0.1377, 0.9768, 0.9455], ["O", "2a", 0.1848, 0.718, 0.5096], ["O", "2a", 0.1863, 0.1892, 0.3658], ["O", "2a", 0.2214, 0.5411, 0.2342], ["O", "2a", 0.2591, 0.8911, 0.2555], ["O", "2a", 0.3205, 0.2277, 0.1486], ["O", "2a", 0.3456, 0.195, 0.8852], ["O", "2a", 0.3461, 0.6294, 0.0454], ["O", "2a", 0.3825, 0.3713, 0.6076], ["O", "2a", 0.3972, 0.0253, 0.6404], ["O", "2a", 0.4154, 0.8555, 0.878], ["O", "2a", 0.4482, 0.5263, 0.8454], ["O", "2a", 0.4987, 0.1765, 0.4597]], "relaxed_in": "r²SCAN", "starting_structure": "a measured one from the Crystallography Open Database"}, "ground_state": {"method": "r²SCAN", "program": "our DFT code", "energy_above_hull_meV_per_atom": 8, "magnetic_order": "none"}, "notes_on_the_results": {"notes": ["Charges from +1 to −1 were calculated, in a supercell of 120 atoms whose images lie 10.4 Å apart. There, at one mean-value k-point, away from Γ, VASP relaxed ten defect structures with PBEsol, and then, with r²SCAN, the best at each charge that the defect held. A relaxation stops, often at its first step in the second functional, once it is predicted to gain under 4 meV more in the first or 8 meV in the second, and that gain is counted. One that runs out of steps may have up to 50 meV left. The size correction (after Kumagai and Oba) uses a static permittivity of 10.6 to 14.1 by axis. Of three sites it is on the one that is lowest at a charge of +1, by 0.17 and 0.19 eV in PBEsol. Its other charges were started only there, and on another site its levels may differ. Of the four sites that V has, only three were calculated.", "Aligned by the mean electrostatic potential, HSE06's valence-band top lies 0.80 eV below r²SCAN's, and its conduction-band bottom 0.51 eV above r²SCAN's, whose gap is 2.68 eV with the supercell's settings. Unless it is said below, a deep level stays put while those edges move, so its depth changes by that edge's shift.", "The formation energies and levels are from single points in our DFT code with r²SCAN, at the same k-point, on the structures that VASP relaxed: the perfect cell's and the defect's at charges of +1 and 0, and also as the trapped electron distorts it. The elements' energies are our DFT code's too, as the chemical potentials are. The structures, the spins, the orbitals that decide which states count and the relaxation that follows a capture are VASP's. So are r²SCAN's own gap and band edges above, and the energy by which the perfect crystal traps a carrier, which therefore compares only roughly with the energies here.", "At the level (+1/0) the electron is localised on a single Mo (one with 5 O neighbours). Its energy is taken from the orbital that it fills, in the distorted cell with that orbital empty, since r²SCAN would spread it out, and moves with the conduction-band bottom from r²SCAN to HSE06. It isn't known whether the defect can turn negative, since no starting structure put a second electron into the first one's distortion.", "At a charge of +1, it has 4 O at 1.73 to 1.80 Å, where V had 4 O at 1.66 to 1.75 Å. At a charge of 0 the defect has the localised electron. 66% of its orbital is on one Mo, with 11% on one O nearby. The Mo's 5 bonds to O, of 1.73 to 2.42 Å, change by between −0.02 and +0.06 Å.", "These energies put the crystal 8 meV per atom above its competing phases of other formulas, which is within the functional's error, so it is taken as level with them, which narrows the chemical potentials' range or fixes them.", "At a charge of 0 the defect can capture a hole from the valence-band top, which frees 3.06 eV. The atoms then move, by 1.8 amu^½ Å in mass-weighted distance, and give 0.76 eV to phonons, so the emission peaks at 2.30 eV. Of that relaxation, 0.26 eV is the correction for the cell's size, mostly for the ions' polarisation beyond it. The motion and its forces are only those within the cell. By the forces that set off that motion, the phonons' mean energy is 86 meV, and so the Huang–Rhys factor is 8.9. That makes the band 0.60 eV wide at half its height in the cold, and 0.62 eV at 300 K. The two states' parabolas cross 1.7 eV up, which is the classical barrier to capture without light. Any error in HSE06's gap passes into these energies. Stiff modes rule the phonons' mean energy, so the Huang–Rhys factor is a lower bound. The hole is taken from its band's edge, though by this method it first traps itself in this crystal, by 0.64 eV, which would lower the zero-phonon line by as much. In our tests in GaN, this method's emission peaks were 0.15 to 0.9 eV too low.", "Where Mo has a partly filled d or f shell, its levels are less sure, since r²SCAN misplaces such a shell. At a charge of −1 the extra electrons spread widely from each of the search's usual starting structures that settled in PBEsol, whose conduction band lies too low. So four distorted starting structures were relaxed again at a k-point where that band lies 0.06 eV higher. None gave a settled structure with those electrons localised in the gap. A DX centre isn't ruled out.", "By this method an electron also traps itself in the perfect crystal, by 0.64 eV, so no more than the rest of its depth binds it to the defect.", "O₂ is taken as no richer than at 1000 K and 1 bar, and all else is at 0 K. With the Fermi level less than 2.38 eV above the valence-band top its energy is below zero, so it would form until it had pushed the Fermi level back."]}, "run_times": {"this_property": ["Our DFT code, r²SCAN single point, 5 runs: from 45 s (60 atoms, 16 k-points) to 4.5 min (120 atoms, 1 k-point, spin-polarised) on 4 vCPUs (Intel Xeon), summing to 11 min.", "Our DFT code, HSE06 single point with band energies (60 atoms, 20 k-points, bands at 2 k-points): 34 min on 32 vCPUs (AMD EPYC).", "Our DFT code, r²SCAN single point with band energies, 2 runs (60 atoms, 30 k-points): 80 s (bands at 4 k-points) and 2.8 min (bands at 12 k-points) on 4 vCPUs.", "Our DFT code, r²SCAN DFPT Γ-point phonons, permittivity and Born charges with their ground state (60 atoms, 24 k-points, further k-points of its own for the field's response): 14 min on 16 vCPUs (AMD EPYC).", "pydefect, finite-size charge corrections, 17 runs: 2 to 6 s each on 4 vCPUs, summing to 53 s.", "Its runs, timed or not, include those on the perfect crystal, and any on an element, but not those behind its hull of competing phases."]}}